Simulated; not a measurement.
{"formula": "Co3(AsO4)2", "space_group": "P2_1/c", "property": "band gap", "method": {"name": "HSE06, without phonons or spin–orbit coupling", "program": "dft", "known_error": "In our tests on 44 magnetic insulators of 3d metals, HSE06 missed the measured gap, mostly an edge of absorption, by 0.7 eV on average, and was usually too wide."}, "notes": ["Excitations within a partly filled d shell can absorb light far below this gap.", "Coordinates of k are in the reciprocal axes of the conventional cell.", "The remaining notes are on the crystal's structure and ground state.", "r²SCAN+U can choose the wrong magnetic order, or give one to a crystal that really has none."], "structure": {"cell": {"a": 6.479, "b": 8.526, "c": 11.186, "beta": 90.78}, "sites": [["Co", "4e", 0.1091, 0.1687, 0.0554], ["Co", "4e", 0.2416, 0.6682, 0.6402], ["Co", "4e", 0.389, 0.0553, 0.6244], ["As", "4e", 0.1027, 0.0452, 0.3559], ["As", "4e", 0.3916, 0.5854, 0.3661], ["O", "4e", 0.0369, 0.2309, 0.3958], ["O", "4e", 0.076, 0.0961, 0.6172], ["O", "4e", 0.1374, 0.0398, 0.2064], ["O", "4e", 0.1989, 0.5699, 0.4698], ["O", "4e", 0.2953, 0.6417, 0.2322], ["O", "4e", 0.3253, 0.5024, 0.9289], ["O", "4e", 0.4279, 0.211, 0.0784], ["O", "4e", 0.4721, 0.095, 0.8264]], "relaxed_in": "r²SCAN+U (U = 2.3 eV on Co)", "starting_structure": "a calculated one from the Materials Project"}, "values": {"band_gap_eV": 3.56, "gap_type": "indirect", "valence_top_at": "zone-boundary point k = (0.5, 0.5, 0)", "conduction_bottom_at": "Γ", "least_direct_gap_eV": 3.66, "least_direct_gap_at": "Γ", "sizes_of_the_largest_moments_within_atomic_spheres_μB": {"Co": 2.62}}, "ground_state": {"method": "r²SCAN+U", "program": "dft", "energy_above_hull_meV_per_atom": 10, "band_gap_eV": 2.59, "magnetic_order": "antiferromagnetic"}, "notes_on_the_results": {"notes": ["The remaining notes are on the crystal's structure and ground state.", "The crystal lies 10 meV per atom above another structure of this formula, one from the Materials Project in space group P2_1/c too but with its atoms arranged differently."]}, "run_times": {"this_property": ["HSE06 single point with band energies (52 atoms, 12 k-points, bands at 6 k-points, spin-polarised): 4.3 min on 32 vCPUs (AMD EPYC)."]}}